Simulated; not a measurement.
{"formula": "SrMoN3", "space_group": "P1", "property": "point defect", "of": {"defect": "P on N's site", "site": ["N", "1a", 0.6517, 0.3822, 0.6819]}, "method": {"name": "r²SCAN supercell at one k-point, searched from several starting structures in PBEsol, corrected for its size, and set against HSE06's band edges", "program": "VASP 6.6.1, with our DFT code for the band edges and the permittivity, and pydefect 0.10.1 for the correction"}, "notes": ["An electron that might trap itself beside it wasn't sought. Only the nearest neighbours are listed, so longer bonds may be left out."], "caution": "Some of these results are doubtful; see the notes after them.", "values": {"stable_charges": null, "transition_levels": null, "formation_energy_with_fermi_level_at_valence_band_top_eV": null, "formation_energy_with_fermi_level_in_mid_gap_eV": null}, "structure": {"cell": {"a": 3.665, "b": 6.319, "c": 6.616, "alpha": 109.94, "beta": 96.42, "gamma": 90.7}, "sites": [["Sr", "1a", 0, 0, 0], ["Sr", "1a", 0.0637, 0.5366, 0.4672], ["Mo", "1a", 0.4763, 0.5125, 0.984], ["Mo", "1a", 0.5392, 0.037, 0.4802], ["N", "1a", 0.0642, 0.1056, 0.4229], ["N", "1a", 0.5127, 0.337, 0.1422], ["N", "1a", 0.5221, 0.8096, 0.1673], ["N", "1a", 0.5531, 0.8701, 0.6455], ["N", "1a", 0.6517, 0.3822, 0.6819], ["N", "1a", 0.9462, 0.4907, 0.8427]], "relaxed_in": "r²SCAN", "starting_structure": "a calculated one from the Alexandria database"}, "ground_state": {"method": "r²SCAN", "program": "our DFT code", "energy_above_hull_meV_per_atom": 54, "magnetic_order": "none"}, "notes_on_the_results": {"notes": ["Charges from +4 to −2 were calculated, in a supercell of 60 atoms whose images lie 9.7 Å apart. There, at one mean-value k-point, away from Γ, VASP relaxed 24 defect structures with PBEsol, and then, with r²SCAN, the best at each charge that the defect held. A relaxation stops, often at its first step in the second functional, once it is predicted to gain under 4 meV more in the first or 8 meV in the second, and that gain is counted. One that runs out of steps may have up to 50 meV left. The size correction (after Kumagai and Oba) uses a static permittivity of 13 to 22 by axis. Of three sites it is on the one that is lowest at a charge of 0, by 1.37 and 1.74 eV in PBEsol. Its other charges were started only there, and on another site its levels may differ. Of the six sites that N has, only three were calculated.", "The band edges are HSE06's, by our DFT code, 1.4 eV apart. Aligned by the mean electrostatic potential, HSE06's valence-band top lies 0.44 eV below r²SCAN's, and its conduction-band bottom 0.15 eV above r²SCAN's, whose gap is 0.84 eV with the supercell's settings. Unless it is said below, a deep level stays put while those edges move, so its depth changes by that edge's shift.", "The defect's levels aren't settled, since the search for a trapped hole found only one that is spread over many atoms, whose depth this method can't give.", "What follows is what came out all the same, and none of it is settled. As the Fermi level rises through the gap, the defect's charge goes from +3 to +2, then 0. (+3/+2) lies 0.42 eV above the valence-band top and 1.01 eV below the conduction-band bottom. (+2/0) isn't settled: at a charge of +1, its electron might trap itself in so polar a crystal, and no distortion that would trap it was calculated. Whatever that state's energy, the charges +2 and 0 cross 0.93 eV above the valence-band top and 0.49 eV below the conduction-band bottom. The charge of 0 may not be stable at all, since the state at a charge of +1 may lie lower.", "At a charge of 0, it has 2 N at 1.67 Å, where N had 1 N at 1.41 Å, and lies 0.8 Å off the site, and one Sr atom has moved 0.9 Å away from the defect's site. At a charge of +2, it has 2 N at 1.66 Å, where N had 1 N at 1.41 Å, and lies 0.8 Å off the site, and one Sr atom has moved 0.9 Å away from the defect's site. At a charge of +3, with one unpaired electron and 58% of the atoms' spin on two N, it has 2 N at 1.67 Å, where N had 1 N at 1.41 Å, and lies 0.8 Å off the site, and one Sr atom has moved 0.9 Å away from the defect's site.", "At a charge of −2 it can rearrange, but the best such structure that was found misses being stable by 0.64 eV where it comes nearest: it has 1 N at 1.68 Å, where N had 1 N at 1.41 Å.", "Formation energy, not settled: 2.25 eV with the Fermi level in mid-gap (0.41 eV at the valence-band top and 2.69 eV at the conduction-band bottom), with chemical potentials, counted from the elements at 0 K, of −2.44 eV for P and 0.00 eV for N, in equilibrium with solid Sr₂Mo₂N₅ (structure by analogy), solid Sr₂Mo₆N₉ from our own calculations and solid Sr₃P₃N₇ from OQMD. By these energies the crystal can't form from N₂ at 1000 K and 1 bar (−1.03 eV for N), so, of the growths that its competing phases allow, the one that needs the least of that gas is taken, whether or not it is the best. These energies put the crystal 53 meV per atom above its competing phases of other formulas, so it is taken as level with them, which narrows the chemical potentials' range or fixes them.", "At a charge of +3 the defect can capture an electron from the conduction-band bottom, which frees 1.01 eV. Its luminescence isn't settled, since its levels aren't, so these numbers are only for information. The atoms then move, by 2.0 amu^½ Å in mass-weighted distance, and give 0.32 eV to phonons, so the emission peaks at 0.69 eV. Of that relaxation, 0.08 eV is the correction for the cell's size, mostly for the ions' polarisation beyond it. The motion and its forces are only those within the cell. By the forces that set off that motion, the phonons' mean energy is 75 meV, and so the Huang–Rhys factor is 4.3. That makes the band 0.37 eV wide at half its height in the cold, and 0.39 eV at 300 K. The two states' parabolas cross 0.37 eV up, which is the classical barrier to capture without light. Any error in HSE06's gap passes into these energies.", "Not every starting structure settled in the search for a distortion that traps a hole at a charge of 0, so a lower state at a charge of +1 may have been missed.", "These further numbers aren't settled. A state at a charge of +1 isn't counted, since a carrier might trap itself more deeply. If it is counted, then by r²SCAN's own states, at +4, +3, +2, +1, 0, −1 and −2, (+2/+1) lies 0.62 eV below the conduction-band bottom, and (+1/0) lies 0.37 eV below the conduction-band bottom.", "The remaining notes are on the crystal's structure and ground state.", "Learned potentials relaxed some other structures of this formula and put them higher, and DFT didn't calculate them, so one may still be lower.", "At its size, the gap in r²SCAN is typically 20 to 40% too narrow, by our tests, and can be under half the real one."], "on_the_method": {"known_error": "This sort of defect wasn't checked systematically, but donors' levels deeper than 0.1 eV were 0.4 eV from measured ones on average, and anion vacancies' 0.6 eV; formation energies were 0.5 eV off for Schottky and Frenkel pairs, nearly all in halides, and a like calculation of neutral oxygen vacancies was 0.8 eV off."}}, "run_times": {"this_property": ["Our DFT code, r²SCAN single point (10 atoms, 60 k-points): 8 s on 4 vCPUs (AMD EPYC).", "Our DFT code, HSE06 single point with band energies (10 atoms, 128 k-points, bands at 4 k-points): 2.5 min on 16 vCPUs (AMD EPYC).", "Our DFT code, r²SCAN single point with band energies (10 atoms, 128 k-points, bands at 4 k-points): 14 s on 4 vCPUs (AMD EPYC).", "Our DFT code, r²SCAN DFPT Γ-point phonons, permittivity and Born charges with their ground state (10 atoms, 180 k-points, further k-points of its own for the field's response): 71 s on 16 vCPUs (AMD EPYC).", "pydefect, finite-size charge corrections, 26 runs: 2 to 3 s each on 4 vCPUs, summing to 57 s.", "Its runs, timed or not, include those on the perfect crystal, and any on an element, but not those behind its hull of competing phases."]}}